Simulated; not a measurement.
{"formula": "C24H16Cd2N18", "space_group": "P-1", "property": "relaxed structure and formation energy", "method": {"name": "r²SCAN+rVV10", "program": "dft", "known_error": "On molecular and organic crystals with hydrogen in our tests, none with a Hubbard U, it put 14 formation energies 0.1 eV per atom below their measured enthalpies, and made volumes 5% too small, on average. Its competing phases and elements may have used one too. Put on one zero, their energies agreed within 0.13 meV per atom in nine of ten, but about one magnetic run in fifty ended in another state."}, "notes": ["The hull is built from a list of measured and predicted phases of these elements, in the same method. Most of those were relaxed by a learned potential and then loosely by DFT, which in a few left the potential's cell as it was.", "The formation energy leaves out zero-point energy, which matters with so much hydrogen.", "An organic compound can lie far above the hull and still keep, since its bonds change only over high barriers.", "The groups are judged by their atoms' distances, and leave out bonds to metals.", "A label such as C1 counts that element's sites, in the structure's order.", "The formation energy is relative to hcp Cd, graphite, N₂ molecules and H₂ molecules.", "Our list of phases has no other structure of this formula, so none was compared.", "r²SCAN makes azides too stable beside N₂. In our tests without dispersion, 11 metal azides all came out below their measured formation enthalpies (Gray and Waddington, 1956, Proc. R. Soc. Lond. A 235, 106), by 0.5 to 1.1 eV for each N₃ group. So an azide can seem stable though the real one would release energy by giving off N₂.", "The gap in r²SCAN+rVV10 is typically 20 to 30% too narrow, by our tests."], "values": {"formation_energy_eV_per_atom": 0.137, "energy_above_hull_meV_per_atom": 294, "cohesive_energy_eV_per_atom": 5.05, "band_gap_eV": 1.89, "gap_is_direct": false, "least_direct_gap_eV": 1.92, "density_g_per_cm3": 2.06, "volume_Å3_per_atom": 10.51, "magnetic_order": "none", "covalent_groups_of_non_metals_per_formula_unit": {"C24H16N6": 1, "N3": 4}, "dimensions_of_bonding": 2, "is_polar": false, "nearest_neighbours_Å": {"C–H": 1.08, "N–N": 1.16, "C–N": 1.33, "Cd–N": 2.27}, "neighbours": {"Cd": "7 N at 2.27 to 2.53 Å", "C1, C3, C4 and C8": "1 N at 1.33 to 1.35 Å and 2 C at 1.39 to 1.49 Å", "C2, C5, C7, C9, C11 and C12": "1 H at 1.08 Å and 2 C at 1.39 Å (C–C–C 118 to 119°)", "C6 and C10": "1 H at 1.08 Å, 1 N at 1.33 Å and 1 C at 1.39 Å (N–C–C 123°)", "N1": "1 N at 1.19 Å and 2 Cd at 2.31 and 2.46 Å", "N2 and N8": "2 N at 1.16 to 1.19 Å (175 to 179° apart)", "N3, N5 and N7": "2 C at 1.33 to 1.35 Å (119 to 124° apart) and 1 Cd at 2.38 to 2.53 Å", "N4": "1 N at 1.16 Å", "N6 and N9": "1 N at 1.17 to 1.18 Å and 1 Cd at 2.27 to 2.47 Å (N–N–Cd 118 to 140°)", "H1, H2, H3, H4, H5, H6, H7 and H8": "1 C at 1.08 Å"}, "shortest_distances_of_other_pairs_Å": {"Cd–Cd": 3.67}, "lowest_mixture_of_other_formulas": [{"formula": "C3H6N6", "space_group": "P2_1/c", "share_of_atoms": 0.667, "formation_energy_eV_per_atom": -0.23}, {"formula": "C", "share_of_atoms": 0.25}, {"formula": "CdCN2", "space_group": "R-3m", "share_of_atoms": 0.067, "formation_energy_eV_per_atom": -0.051, "structure_is_from": "the Materials Project"}, {"formula": "Cd", "share_of_atoms": 0.017}], "energy_above_that_mixture_meV_per_atom": 294}, "structure": {"cell": {"a": 7.874, "b": 8.635, "c": 9.943, "alpha": 76.7, "beta": 73.88, "gamma": 82.66}, "sites": [["Cd", "2i", 0.2061, 0.3725, 0.469], ["C", "2i", 0.0326, 0.1047, 0.3708], ["C", "2i", 0.0871, 0.1962, 0.1014], ["C", "2i", 0.0951, 0.2191, 0.2337], ["C", "2i", 0.1069, -0.0018, 0.5879], ["C", "2i", 0.1613, 0.3052, 0.9789], ["C", "2i", 0.2493, 0.4444, 0.1268], ["C", "2i", 0.2441, 0.4317, 0.9915], ["C", "2i", 0.2418, 0.007, 0.6643], ["C", "2i", 0.2983, 0.8764, 0.7567], ["C", "2i", 0.4475, 0.1605, 0.6871], ["C", "2i", 0.4317, 0.8921, 0.818], ["C", "2i", 0.4915, 0.9633, 0.2172], ["N", "2i", 0.0811, 0.6422, 0.3884], ["N", "2i", 0.1066, 0.7282, 0.2734], ["N", "2i", 0.1306, 0.0985, 0.4617], ["N", "2i", 0.1328, 0.8131, 0.1619], ["N", "2i", 0.1765, 0.3415, 0.2446], ["N", "2i", 0.2357, 0.5277, 0.6402], ["N", "2i", 0.3168, 0.1474, 0.6299], ["N", "2i", 0.3786, 0.5441, 0.646], ["N", "2i", 0.4821, 0.4414, 0.3379], ["H", "2i", 0.0281, 0.0935, 0.0936], ["H", "2i", 0.1537, 0.291, 0.8754], ["H", "2i", 0.2388, 0.7643, 0.779], ["H", "2i", 0.3165, 0.5384, 0.1419], ["H", "2i", 0.307, 0.5176, 0.8991], ["H", "2i", 0.3858, 0.945, 0.1732], ["H", "2i", 0.4756, 0.7919, 0.8913], ["H", "2i", 0.5062, 0.2746, 0.6557]], "relaxed_in": "r²SCAN+rVV10", "before_relaxation": {"source": "a measured one from the Crystallography Open Database", "space_group": "P-1", "cell": {"a": 7.923, "b": 8.966, "c": 10.146, "alpha": 74.85, "beta": 74.24, "gamma": 83.61}, "sites": [["Cd", "2i", 0.2018, 0.3746, 0.4618], ["C", "2i", 0.0274, 0.1049, 0.3735], ["C", "2i", 0.0831, 0.1936, 0.1066], ["C", "2i", 0.085, 0.22, 0.2345], ["C", "2i", 0.1062, 0.0015, 0.5849], ["C", "2i", 0.1545, 0.2998, 0.9843], ["C", "2i", 0.2267, 0.4464, 0.1226], ["C", "2i", 0.2279, 0.4277, 0.993], ["C", "2i", 0.242, 0.0109, 0.6591], ["C", "2i", 0.3068, 0.8823, 0.7425], ["C", "2i", 0.4379, 0.163, 0.6871], ["C", "2i", 0.4397, 0.8974, 0.8013], ["C", "2i", 0.4936, 0.9592, 0.2282], ["N", "2i", 0.0714, 0.6343, 0.3881], ["N", "2i", 0.1035, 0.7265, 0.278], ["N", "2i", 0.1262, 0.1041, 0.4611], ["N", "2i", 0.1363, 0.8163, 0.1708], ["N", "2i", 0.1577, 0.3452, 0.2428], ["N", "2i", 0.2693, 0.5298, 0.6209], ["N", "2i", 0.3079, 0.1518, 0.63], ["N", "2i", 0.4, 0.5486, 0.642], ["N", "2i", 0.4725, 0.4354, 0.327], ["H", "2i", 0.0343, 0.1053, 0.1034], ["H", "2i", 0.1532, 0.2855, 0.8971], ["H", "2i", 0.2611, 0.7861, 0.7589], ["H", "2i", 0.2762, 0.5336, 0.1273], ["H", "2i", 0.2778, 0.5006, 0.9115], ["H", "2i", 0.4029, 0.9456, 0.191], ["H", "2i", 0.4831, 0.8125, 0.8596], ["H", "2i", 0.4843, 0.2594, 0.6682]]}}, "measured": ["Measured at 295 K: a = 7.923 Å, b = 8.966 Å, c = 10.146 Å, α = 74.85°, β = 74.24° and γ = 83.61° (Nawrot et al., CrystEngComm, 2015; COD 7218870). The relaxed volume is 5.7% smaller. In the measured cell, the relaxed fractional coordinates put every atom but H within 0.29 Å of its measured place, and every H within 0.40 Å. A measured place of H is often rough, above all where it was found with X-rays, which hardly see H and put it too near the atom that it is bonded to."], "notes_on_the_results": {"notes": ["DFT reaches this structure both by itself and after a learned potential has taken the relaxation's first steps. No distortion of lower symmetry was looked for, except any that an order of spins or orbitals brings, so the crystal may be unstable against one.", "Its volume ends 6% smaller than in the measured structure from which it began. The calculation leaves out thermal and zero-point expansion.", "Through its 7 N, Cd shares an edge with 1 Cd. That count leaves out C.", "The strongest bonds, judged by their lengths, form layers, and the shortest contact between those is H–H at 2.27 Å. Between atoms other than H it is C–N at 3.25 Å.", "No moments survive from a start with parallel spins.", "The band gap is indirect, from a point near k = (−0.32, 0.3, 0.01) to Γ. The least direct gap lies at Γ. Here k is in the reciprocal axes of the conventional cell."]}, "run_times": {"relaxation_and_ground_state": ["The learned potential PET-MAD, first guess at the structure, which DFT may not use (60 atoms): 32 s on 4 vCPUs (Intel Xeon).", "r²SCAN+rVV10 single point, 2 runs (60 atoms, 18 k-points, spin-polarised): 19 to 21 s each on 16 vCPUs (AMD EPYC).", "r²SCAN+rVV10 relaxation, 5 runs (60 atoms): from 12 s (12 k-points, 3 steps) to 57 s (18 k-points, 17 steps) on 16 vCPUs (AMD EPYC), summing to 2.5 min.", "r²SCAN+rVV10 single point with band energies, 2 runs (60 atoms, 18 k-points): 19 s (bands at 53 k-points) and 33 s (bands at 79 k-points) on 16 vCPUs (AMD EPYC).", "Together these used 67 vCPU-minutes."]}}